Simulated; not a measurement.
{"formula": "CeMg2", "space_group": "Fd-3m", "property": "relaxed structure and formation energy", "method": {"name": "r²SCAN", "program": "dft", "known_error": "On alloys and other crystals with few anions or none in our tests, it missed measured formation enthalpies by 0.05 eV per atom and volumes by 1.5% on average. Its competing phases and elements may have used any of our builds."}, "notes": ["A learned potential took the relaxation's first steps, and DFT finished it. No distortion of lower symmetry was looked for, except any that an order of spins or orbitals brings, so the crystal may be unstable against one.", "The states at the Fermi level are averaged over about 0.1 eV.", "The formation energy is relative to fcc Ce and hcp Mg.", "r²SCAN leaves the 4f electron of trivalent Ce at the Fermi level, which can make an insulator a metal. A partly filled 4f shell has several states in r²SCAN, and a calculation can end in one that is up to 0.1 eV per atom above the lowest.", "r²SCAN can give a metal moments that are too large, or that the real one lacks, and can choose the wrong order.", "The moment on Ce is the spin alone, without the orbital moment, which opposes the spin and is usually larger."], "caution": "Some of these results are doubtful; see the notes after them.", "structure": {"origin_choice": 2, "cell": {"a": 8.722}, "sites": [["Ce", "8a", 0.125, 0.125, 0.125], ["Mg", "16d", 0.5, 0.5, 0.5]], "relaxed_in": "r²SCAN", "before_relaxation": {"source": "a calculated one from the Materials Project", "space_group": "Fd-3m", "origin_choice": 2, "cell": {"a": 8.625}, "sites": [["Ce", "8a", 0.125, 0.125, 0.125], ["Mg", "16d", 0.5, 0.5, 0.5]]}}, "values": {"formation_energy_eV_per_atom": -0.066, "energy_above_hull_meV_per_atom": 20, "cohesive_energy_eV_per_atom": 2.53, "band_gap_eV": 0.0, "states_at_fermi_level_per_eV_per_atom": 0.94, "unenhanced_sommerfeld_coefficient_mJ_per_K2_per_mol_of_atoms": 2.22, "density_g_per_cm3": 3.78, "volume_Å3_per_atom": 27.65, "magnetic_order": "antiferromagnetic", "kind_of_order_is_decided_in_this_method": false, "net_moment_μB_per_formula_unit": 0.0, "dimensions_of_bonding": 3, "is_polar": false, "nearest_neighbours_Å": {"Mg–Mg": 3.08, "Ce–Mg": 3.62}, "neighbours": {"Ce": "12 Mg at 3.62 Å and 4 Ce at 3.78 Å", "Mg": "6 Mg at 3.08 Å and 6 Ce at 3.62 Å [icosahedron]"}, "lowest_mixture_of_other_formulas": [{"formula": "CeMg3", "space_group": "Fm-3m", "share_of_atoms": 0.889, "formation_energy_eV_per_atom": -0.096, "structure_is_from": "the Materials Project"}, {"formula": "Ce", "share_of_atoms": 0.111}], "energy_above_that_mixture_meV_per_atom": 20}, "measured": ["Measured: Sommerfeld coefficient 10 mJ/(K²·mol of atoms) (MgCu2 type, high-temperature value, from above the magnetic transition).", "Measured: band gap 0 eV (MgCu2 type, a metal, no gap).", "Measured: density 3.907 g/cm³."], "notes_on_the_results": {"notes": ["The hull is built from a list of measured and predicted phases of these elements, in the same method. Most of those were relaxed by a learned potential and then loosely by DFT, which in a few left the potential's cell as it was. Where a further search of such a phase's structure and magnetic order ended lower and lowers the hull, that result counts.", "Another structure of this formula, one from the Materials Project in space group P6_3/mmc, lies 3 meV per atom above the crystal, which counts as a tie, and has nearly the same volume.", "The relaxed crystal is itself among the listed phases, one from the Materials Project, and the Materials Project or the COD lists a sample in its space group.", "The magnetic order is undecided, since the states that were compared may fill their orbitals differently.", "In its magnetic order, a distortion strains the crystal by up to 0.3% and shifts atoms by up to 0.01 Å, which is averaged out in the structure that is given."]}, "run_times": {"relaxation_and_ground_state": ["r²SCAN single point, 7 runs (6 atoms): from 7 s (7×7×7 k-mesh, light settings) to 41 s (7×7×7 k-mesh, spin-polarised, light settings) on 4 vCPUs (AMD EPYC), summing to 2.6 min.", "r²SCAN single point, 7 runs (12 atoms, spin-polarised): from 40 s to 4.1 min (both of those: 216 k-points, light settings) on 16 vCPUs (AMD EPYC), summing to 10 min.", "r²SCAN relaxation (6 atoms, 6×6×6 k-mesh, spin-polarised, 4 steps): 58 s on 4 vCPUs (AMD EPYC).", "r²SCAN relaxation, 2 runs (12 atoms, spin-polarised, 4 steps): 1.9 min (108 k-points) and 3.7 min (280 k-points) on 16 vCPUs (AMD EPYC).", "r²SCAN single point with band energies (12 atoms, 280 k-points, bands at 143 k-points, spin-polarised): 1.8 min on 16 vCPUs (AMD EPYC).", "Together these used 5.0 vCPU-hours."]}}